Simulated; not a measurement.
{"formula": "DyCo3B2", "space_group": "P6/mmm", "property": "relaxed structure and formation energy", "method": {"name": "r²SCAN", "program": "our DFT code", "known_error": "On magnetic metals in our tests, it missed measured formation enthalpies by 0.08 eV per atom and volumes by 2% on average. Its competing phases and elements may have used one too. Put on one zero, their energies agreed within 0.13 meV per atom in nine of ten, but about one magnetic run in fifty ended in another state."}, "notes": ["A learned potential took the relaxation's first steps, and DFT finished it. No distortion of lower symmetry was looked for, except any that an order of spins or orbitals brings, so the crystal may be unstable against one.", "The hull is built from a list of measured and predicted phases of these elements, in the same method. Most of those were relaxed by a learned potential and then loosely by DFT, which in a few left the potential's cell as it was.", "The states at the Fermi level are averaged over about 0.1 eV.", "The formation energy is relative to hcp Dy (taken without spin, though weak 5d moments would lower it by about 20 meV per atom), ferromagnetic fcc Co (lower in r²SCAN than its usual form) and α-rhombohedral B.", "Our list of phases has no other structure of this formula, so none was compared.", "Dy is calculated as trivalent, with its 4f electrons held in the core, so their moment and levels are left out. Its PAW file is pslibrary's, regenerated with an added f projector that was set by agreement with VASP.", "Holding 4f in the core leaves false steps in formation energy from one lanthanide to the next. The energy above the hull mostly cancels these steps. r²SCAN puts the magnetic metals Cr, Fe and Co too low in energy beside many of their compounds, so one that has been made can seem unstable, most of all where that element is among its competing phases. In our tests, the formation energies of CoSb, Co₂P, Zr₂Co, HfCo₂, FeGe, FeSi and Cr₃Si lay about 0.1 to 0.2 eV per atom above measured ones, but those of Pt's alloys with Cr or Fe (CrPt₃, FePt, FePt₃ and Fe₃Pt) lay about as far below. A frozen 4f shell overstates the lanthanides' contraction. In our r²SCAN tests against measured cells, insulators' volumes were typically 2% too large with Pr or Nd and 1 to 2% too small with Dy to Tm, against 0.5% too large with Y, La or Lu.", "r²SCAN can give a metal moments that are too large, or that the real one lacks, and can choose the wrong order."], "structure": {"cell": {"a": 5.022, "c": 2.936}, "sites": [["Dy", "1a", 0, 0, 0], ["Co", "3g", 0.5, 0, 0.5], ["B", "2c", "1/3", "2/3", 0]], "relaxed_in": "r²SCAN", "before_relaxation": {"source": "a measured one from the Crystallography Open Database", "space_group": "P6/mmm", "cell": {"a": 5.065, "c": 3.005}, "sites": [["Dy", "1a", 0, 0, 0], ["Co", "3g", 0.5, 0, 0.5], ["B", "2c", "1/3", "2/3", 0]]}}, "values": {"formation_energy_eV_per_atom": -0.433, "energy_above_hull_meV_per_atom": 20, "band_gap_eV": 0.0, "states_at_fermi_level_per_eV_per_atom": 0.32, "unenhanced_sommerfeld_coefficient_mJ_per_K2_per_mol_of_atoms": 0.76, "density_g_per_cm3": 9.34, "volume_Å3_per_atom": 10.69, "magnetic_order_without_4f_moments": "antiferromagnetic", "kind_of_order_is_decided_in_this_method": true, "net_moment_without_4f_moments_μB_per_formula_unit": 0.0, "dimensions_of_bonding": 3, "is_polar": false, "nearest_neighbours_Å": {"Co–B": 2.06, "Dy–B": 2.9}, "neighbours": {"Dy": "6 B at 2.90 Å, 12 Co at 2.91 Å and 2 Dy at 2.94 Å", "Co": "4 B at 2.06 Å, 4 Co at 2.51 Å and 4 Dy at 2.91 Å", "B": "6 Co at 2.06 Å and 3 Dy at 2.90 Å [BCo₆Dy₃ tricapped trigonal prism]"}, "lowest_mixture_of_other_formulas": [{"formula": "DyCo2B2", "space_group": "I4/mmm", "share_of_atoms": 0.833, "formation_energy_eV_per_atom": -0.544, "structure_is_from": "the Materials Project"}, {"formula": "Co", "share_of_atoms": 0.167}], "energy_above_that_mixture_meV_per_atom": 20}, "measured": ["Measured at an unlisted temperature: a = 5.065 Å and c = 3.005 Å (Malik et al., Journal of Applied Physics, 1985; COD 1511010). The relaxed volume is 4.0% smaller.", "The measured Curie temperature of its Dy atoms is 20.6 K, by ac susceptibility, on a polycrystal (Malik et al., 1984). The calculation holds the 4f electrons of Dy in the core, and so leaves out their moments.", "Measured: volume 11.13 Å³/atom (diffraction).", "Measured: volume 11.02 Å³/atom (diffraction)."], "notes_on_the_results": {"notes": ["The relaxed crystal is itself among the listed phases, one from the Materials Project, and the Materials Project or the COD lists a sample in its space group."]}, "run_times": {"relaxation_and_ground_state": ["Our DFT code, r²SCAN single point, 7 runs (6 atoms): from 7 s (200 k-points, spin-polarised) to 17 s (1,700 k-points, spin-polarised) on 4 vCPUs (AMD EPYC), summing to 79 s.", "Our DFT code, r²SCAN single point, 3 runs (12 atoms, spin-polarised): from 10 s (416 k-points, light settings) to 26 s (850 k-points) on 16 vCPUs (AMD EPYC), summing to 54 s.", "Our DFT code, r²SCAN relaxation (6 atoms, 768 k-points, spin-polarised, 6 steps): 14 s on 4 vCPUs (AMD EPYC).", "Our DFT code, r²SCAN relaxation (12 atoms, 850 k-points, spin-polarised, 5 steps): 37 s on 16 vCPUs (AMD EPYC).", "Our DFT code, r²SCAN single point (12 atoms, 448 k-points, spin-polarised, light settings): 22 s on 4 vCPUs (AMD EPYC).", "Our DFT code, r²SCAN single point, 2 runs (12 atoms, spin-polarised, light settings): 24 s (448 k-points) and 56 s (512 k-points) on 16 vCPUs (AMD EPYC).", "Our DFT code, r²SCAN single point with band energies (12 atoms, 850 k-points, bands at 302 k-points, spin-polarised): 43 s on 16 vCPUs (AMD EPYC).", "Together these used 65 vCPU-minutes."]}}